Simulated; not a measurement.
{"pair": "Os–Os", "atomic_numbers": [76, 76], "series": ["Short-range repulsion between Os and another atom", "Short-range repulsion between two atoms of one element"], "about": "The energy of two neutral atoms as they're pushed together, over that of the separate atoms in the same method. It sets how an ion scatters and slows in plasma etching, sputtering and implantation. Each value is that of the lowest electronic state found with the nuclei at rest. A real collision can be too fast to stay in that state, and can eject electrons, and in a solid the neighbours change the last few eV.", "method": "All-electron calculations in PySCF, spin-unrestricted, with scalar relativity (spin-free X2C), Gaussian nuclei, density fitting and no spin–orbit coupling. The basis is Dyall's uncontracted all-electron triple-zeta one, to which we added even-tempered diffuse functions, and d and f functions in its gaps. It has no counterpoise correction. Of the functionals, r²SCAN is the main one, and only ωB97M-V has a term for dispersion.", "search": "At each distance r²SCAN searched the spins and the numbers of filled σ, π, δ and φ orbitals, in the like double-zeta basis, with real orbitals and the symmetry C2v. It moved one electron at a time, tried the neighbouring distances' configurations and orbitals, and tried opposite spins on the two atoms. The other methods ranked up to twelve of its configurations within 2 eV of its lowest, in that basis. Its own lowest few and each of theirs were then run in the triple-zeta basis, where each method gives its lowest. They all start from r²SCAN's orbitals, so they can miss a state that it puts higher or lacks, as where Hartree–Fock would part the two spins further, or slide into another of the same symmetry. No solution's stability was tested, so one may be a saddle point, and too high. For each free atom, up to eight within 2 eV were run in every method. A d-block atom was also run from every high-spin filling of its s and d orbitals, and of their hybrids. Under about 100 eV, Hartree–Fock then made a like search of its own for the pair, and gives the lower of its two results. MP2 and CCSD(T) weren't run on that search's states.", "correlated_methods": "CCSD(T) is unrestricted MP2 in the triple-zeta basis, plus the difference between CCSD(T) and MP2 in the double-zeta one, without its highest empty orbitals. For the pair it's the lowest over the configurations that are lowest in r²SCAN, ωB97M-V or MP2. A run with an amplitude over 0.6 has broken down, and isn't counted, for the pair or for an atom. CCSD(T) also needs the same Hartree–Fock determinant in both bases. So under 100 eV it isn't given where a jump in the difference between their MP2 correlation energies suggests otherwise, as at about 0.2% of points. MP2 and CCSD(T) correlate the outer 16 of the 152 electrons, and are given only at distances where a gap still lies between those and the rest. In MP2 tests of four heavy pairs that freeze shallow shells, that raised the repulsion by up to 4% at 20 to 110 eV, and by up to 16% at a few eV.", "formulas": "ZBL, Kr–C and Molière aren't calculations of this pair. They're the general screened Coulomb formulas that simulators of sputtering and implantation use, with the last two on Firsov's screening length, as in SDTrimSP's manual (Mutzke et al., report IPP 2019-02).", "numerical_checks": "A sample of 89 pairs was searched again, about twice as widely. Atoms with open d shells are the hardest to search, and there is one such atom in 39 of those pairs, and two in 14. Of the sample's 1845 distances, the second search was over 0.05 eV lower at 5 (at worst by 0.08 eV, for Mg–La at 2.2 Å, or 4% of its energy of 2.11 eV), and the first at 4 (at worst by 0.12 eV, for Br–Zr at 2 Å, or 7.1% of its energy of -1.67 eV). At 24 test geometries of 12 pairs, a much finer grid, exact integrals on the same density, and dropping fewer nearly dependent functions each moved r²SCAN's repulsion by at most 0.004 eV, and at most 0.7%.", "lab_check": "This sort of pair hasn't been checked against measurements, which we have only for pairs of noble gases. Pairs of noble gases missed our check against 26 curves of 14 pairs, which were fitted to the scattering of fast beams between 1954 and 1974, and mostly come from one review (Leonas, Sov. Phys. Usp. 15, 266 (1973)). At the middles of those curves, from 0.4 to 78 eV, r²SCAN's closest approach is off by a mean 5.4% (the mark was 5%, the signed mean is +3.7% and the worst 13%), CCSD(T)'s by 5.4% and the ZBL formula's by 9.7%. In its changes between pairs, of a mean 0.61 Å, r²SCAN is off by 21% (the mark was a third), with the right sign in 219 of the 222 over 0.1 Å.", "doubts": ["All the methods lack spin–orbit coupling, which is strong in Os. In rough tests of six pairs with W, Pt, Pb or Bi (smeared r²SCAN without spin, in the double-zeta basis), it raised the repulsion by 8 to 48% at 2 to 5 eV, and moved it by up to 5% near 35 eV, and by at most 0.6% over 200 eV. So the last few eV are probably too low, and the free atom's spin needn't be the real one's.", "Some of these results are doubtful; see the notes after them."], "free_atoms_in_r²SCAN": {"Os": {"spin": 4, "highest_filled_level_eV": -5.02}}, "energies_eV": [{"distance_Å": 0.45, "r²SCAN": 7594.0, "LDA": 7575.1, "PBE0": 7588.4, "ωB97M-V": 7592.6, "Hartree–Fock": 7598.3, "MP2": 7592.7, "CCSD(T)": 7593.8, "ZBL": 8895.3, "Kr–C": 7294.1, "Molière": 9363.0}, {"distance_Å": 0.5, "r²SCAN": 5332.1, "LDA": 5316.2, "PBE0": 5328.3, "ωB97M-V": 5331.6, "Hartree–Fock": 5337.7, "MP2": 5334.2, "CCSD(T)": 5334.8, "ZBL": 6369.4, "Kr–C": 5137.6, "Molière": 6779.5}, {"distance_Å": 0.6, "r²SCAN": 2694.1, "LDA": 2683.6, "PBE0": 2691.5, "ωB97M-V": 2693.6, "Hartree–Fock": 2694.7, "ZBL": 3443.1, "Kr–C": 2689.1, "Molière": 3666.5}, {"distance_Å": 0.7, "r²SCAN": 1470.9, "LDA": 1463.2, "PBE0": 1469.4, "ωB97M-V": 1471.3, "Hartree–Fock": 1472.3, "ZBL": 1962.8, "Kr–C": 1483.5, "Molière": 2042.2}, {"distance_Å": 0.8, "r²SCAN": 837.7, "LDA": 831.8, "PBE0": 837.0, "ωB97M-V": 838.4, "Hartree–Fock": 840.4, "ZBL": 1164.7, "Kr–C": 848.9, "Molière": 1161.6}, {"distance_Å": 0.9, "r²SCAN": 489.4, "LDA": 484.5, "PBE0": 489.1, "ωB97M-V": 490.1, "Hartree–Fock": 492.6, "ZBL": 714.0, "Kr–C": 498.4, "Molière": 671.3}, {"distance_Å": 1.0, "r²SCAN": 291.0, "LDA": 286.8, "PBE0": 290.8, "ωB97M-V": 291.9, "Hartree–Fock": 294.4, "ZBL": 450.0, "Kr–C": 298.1, "Molière": 392.8}, {"distance_Å": 1.1, "r²SCAN": 174.3, "LDA": 170.7, "PBE0": 174.3, "ωB97M-V": 175.2, "Hartree–Fock": 178.4, "MP2": 175.2, "CCSD(T)": 176.5, "ZBL": 290.6, "Kr–C": 180.8, "Molière": 232.1}, {"distance_Å": 1.2, "r²SCAN": 103.9, "LDA": 100.5, "PBE0": 104.0, "ωB97M-V": 104.8, "Hartree–Fock": 108.9, "MP2": 104.3, "CCSD(T)": 105.8, "ZBL": 191.9, "Kr–C": 110.8, "Molière": 138.4}, {"distance_Å": 1.3, "r²SCAN": 60.73, "LDA": 57.37, "PBE0": 60.8, "ωB97M-V": 61.65, "Hartree–Fock": 66.54, "MP2": 60.55, "CCSD(T)": 62.37, "ZBL": 129.2, "Kr–C": 68.52, "Molière": 83.03}, {"distance_Å": 1.4, "r²SCAN": 33.96, "LDA": 30.73, "PBE0": 34.14, "ωB97M-V": 35.02, "Hartree–Fock": 40.32, "MP2": 33.48, "CCSD(T)": 35.42, "ZBL": 88.62, "Kr–C": 42.64, "Molière": 50.13}, {"distance_Å": 1.5, "r²SCAN": 17.61, "LDA": 14.49, "PBE0": 17.92, "ωB97M-V": 18.84, "Hartree–Fock": 24.54, "MP2": 16.51, "CCSD(T)": 18.93, "ZBL": 61.75, "Kr–C": 26.68, "Molière": 30.42}, {"distance_Å": 1.6, "r²SCAN": 7.756, "LDA": 4.712, "PBE0": 8.175, "ωB97M-V": 9.147, "Hartree–Fock": 15.2, "MP2": 5.974, "CCSD(T)": 8.953, "ZBL": 43.64, "Kr–C": 16.78, "Molière": 18.54}, {"distance_Å": 1.8, "r²SCAN": -1.288, "LDA": -4.212, "PBE0": -0.685, "ωB97M-V": 0.419, "Hartree–Fock": 6.75, "MP2": -4.091, "CCSD(T)": -0.306, "ZBL": 22.58, "Kr–C": 6.712, "Molière": 6.966}, {"distance_Å": 2.0, "r²SCAN": -3.841, "LDA": -6.362, "PBE0": -2.834, "ωB97M-V": -1.529, "Hartree–Fock": 2.862, "MP2": -7.457, "CCSD(T)": -2.708, "ZBL": 12.13, "Kr–C": 2.719, "Molière": 2.65}], "closest_approach": {"about": "The turning point of a head-on collision with that energy in the centre-of-mass frame, by interpolating each method's energies.", "values": [{"energy_eV": 1, "distance_Å": {"r²SCAN": 1.721, "LDA": 1.658, "PBE0": 1.734, "ωB97M-V": 1.771, "MP2": 1.674, "CCSD(T)": 1.749, "ZBL": 2.881, "Kr–C": 2.224, "Molière": 2.204}, "formulas'_errors_in_%_of_r²SCAN's_distance": {"ZBL": 67.4, "Kr–C": 29.2, "Molière": 28.0}, "of_the_methods_but_Hartree–Fock": {"spread_in_%_of_r²SCAN's_distance": 6.6, "against_ZBL": "all stop the atoms closer together"}}, {"energy_eV": 3, "distance_Å": {"r²SCAN": 1.676, "LDA": 1.625, "PBE0": 1.684, "ωB97M-V": 1.706, "Hartree–Fock": 1.989, "MP2": 1.641, "CCSD(T)": 1.697, "ZBL": 2.481, "Kr–C": 1.978, "Molière": 1.974}, "formulas'_errors_in_%_of_r²SCAN's_distance": {"ZBL": 48.0, "Kr–C": 18.0, "Molière": 17.8}, "of_the_methods_but_Hartree–Fock": {"spread_in_%_of_r²SCAN's_distance": 4.9, "against_ZBL": "all stop the atoms closer together"}}, {"energy_eV": 10, "distance_Å": {"r²SCAN": 1.572, "LDA": 1.539, "PBE0": 1.577, "ωB97M-V": 1.589, "Hartree–Fock": 1.701, "MP2": 1.555, "CCSD(T)": 1.587, "ZBL": 2.064, "Kr–C": 1.713, "Molière": 1.726}, "formulas'_errors_in_%_of_r²SCAN's_distance": {"ZBL": 31.3, "Kr–C": 9.0, "Molière": 9.8}, "of_the_methods_but_Hartree–Fock": {"spread_in_%_of_r²SCAN's_distance": 3.2, "against_ZBL": "all stop the atoms closer together"}}, {"energy_eV": 30, "distance_Å": {"r²SCAN": 1.42, "LDA": 1.404, "PBE0": 1.421, "ωB97M-V": 1.426, "Hartree–Fock": 1.459, "MP2": 1.417, "CCSD(T)": 1.428, "ZBL": 1.712, "Kr–C": 1.475, "Molière": 1.503}, "formulas'_errors_in_%_of_r²SCAN's_distance": {"ZBL": 20.6, "Kr–C": 3.9, "Molière": 5.8}, "of_the_methods_but_Hartree–Fock": {"spread_in_%_of_r²SCAN's_distance": 1.7, "against_ZBL": "all stop the atoms closer together"}}, {"energy_eV": 100, "distance_Å": {"r²SCAN": 1.207, "LDA": 1.201, "PBE0": 1.207, "ωB97M-V": 1.209, "Hartree–Fock": 1.217, "MP2": 1.208, "CCSD(T)": 1.211, "ZBL": 1.367, "Kr–C": 1.221, "Molière": 1.263}, "formulas'_errors_in_%_of_r²SCAN's_distance": {"ZBL": 13.3, "Kr–C": 1.2, "Molière": 4.7}, "of_the_methods_but_Hartree–Fock": {"spread_in_%_of_r²SCAN's_distance": 0.8, "against_ZBL": "all stop the atoms closer together"}}, {"energy_eV": 300, "distance_Å": {"r²SCAN": 0.994, "LDA": 0.991, "PBE0": 0.994, "ωB97M-V": 0.995, "Hartree–Fock": 0.996, "ZBL": 1.093, "Kr–C": 0.999, "Molière": 1.051}, "formulas'_errors_in_%_of_r²SCAN's_distance": {"ZBL": 9.9, "Kr–C": 0.5, "Molière": 5.7}, "of_the_methods_but_Hartree–Fock": {"spread_in_%_of_r²SCAN's_distance": 0.3, "against_ZBL": "all stop the atoms closer together"}}, {"energy_eV": 1000, "distance_Å": {"r²SCAN": 0.768, "LDA": 0.767, "PBE0": 0.768, "ωB97M-V": 0.768, "Hartree–Fock": 0.768, "ZBL": 0.831, "Kr–C": 0.77, "Molière": 0.827}, "formulas'_errors_in_%_of_r²SCAN's_distance": {"ZBL": 8.1, "Kr–C": 0.3, "Molière": 7.7}, "of_the_methods_but_Hartree–Fock": {"spread_in_%_of_r²SCAN's_distance": 0.2, "against_ZBL": "all stop the atoms closer together"}}, {"energy_eV": 3000, "distance_Å": {"r²SCAN": 0.583, "LDA": 0.583, "PBE0": 0.583, "ωB97M-V": 0.583, "Hartree–Fock": 0.583, "ZBL": 0.624, "Kr–C": 0.582, "Molière": 0.634}, "formulas'_errors_in_%_of_r²SCAN's_distance": {"ZBL": 6.9, "Kr–C": -0.2, "Molière": 8.6}, "of_the_methods_but_Hartree–Fock": {"spread_in_%_of_r²SCAN's_distance": 0.1, "against_ZBL": "all stop the atoms closer together"}}]}, "momentum_transfer_cross_section": {"about": "The classical scattering integral of 1 − cos θ over the impact area, at that energy in the centre-of-mass frame, by our own quadrature. A calculated curve counts only where it's positive, so the pair's attraction is left out. The nuclear stopping is the energy that the moving atom loses to one at rest, integrated over the impact area, and so is that area times half its loss in a head-on collision. It's for the elements' mean masses, and leaves out electronic stopping.", "values": [{"energy_eV": 100, "area_Å²": {"r²SCAN": 5.12, "LDA": 5.06, "PBE0": 5.12, "ωB97M-V": 5.13, "MP2": 5.13, "CCSD(T)": 5.15, "ZBL": 6.7, "Kr–C": 5.23, "Molière": 5.54}, "formulas'_errors_in_%_of_r²SCAN's_area": {"ZBL": 30.8, "Kr–C": 2.2, "Molière": 8.2}, "nuclear_stopping": {"Os on Os": {"energy_in_the_laboratory_eV": 200, "eV_Å²": {"r²SCAN": 512.0, "ZBL": 670.0}}}}, {"energy_eV": 300, "area_Å²": {"r²SCAN": 3.57, "LDA": 3.55, "PBE0": 3.56, "ωB97M-V": 3.57, "ZBL": 4.34, "Kr–C": 3.58, "Molière": 3.91}, "formulas'_errors_in_%_of_r²SCAN's_area": {"ZBL": 21.6, "Kr–C": 0.3, "Molière": 9.6}, "nuclear_stopping": {"Os on Os": {"energy_in_the_laboratory_eV": 600, "eV_Å²": {"r²SCAN": 1070.0, "ZBL": 1300.0}}}}, {"energy_eV": 1000, "area_Å²": {"r²SCAN": 2.19, "LDA": 2.18, "PBE0": 2.19, "ωB97M-V": 2.19, "ZBL": 2.57, "Kr–C": 2.19, "Molière": 2.5}, "formulas'_errors_in_%_of_r²SCAN's_area": {"ZBL": 17.2, "Kr–C": 0.3, "Molière": 14.0}, "nuclear_stopping": {"Os on Os": {"energy_in_the_laboratory_eV": 2000, "eV_Å²": {"r²SCAN": 2190.0, "ZBL": 2570.0}}}}, {"energy_eV": 3000, "area_Å²": {"r²SCAN": 1.3, "LDA": 1.29, "PBE0": 1.3, "ωB97M-V": 1.3, "ZBL": 1.49, "Kr–C": 1.3, "Molière": 1.52}, "formulas'_errors_in_%_of_r²SCAN's_area": {"ZBL": 15.1, "Kr–C": 0.1, "Molière": 17.6}, "nuclear_stopping": {"Os on Os": {"energy_in_the_laboratory_eV": 6000, "eV_Å²": {"r²SCAN": 3890.0, "ZBL": 4480.0}}}}]}, "electronic_states": {"about": "In r²SCAN. The screening is the energy as a share of the bare nuclei's repulsion. The spin is the excess of electrons with one spin over those with the other, or 2S. Where S² is well over S(S + 1), the determinant mixes several spin states, and its spin needn't be the true ground state's. Other methods' spins are given where their lowest configuration's differs. A dipole is positive if the second atom's end is. The next configuration's energy is over the lowest's, and is given only where one that was run lies within 1 eV. It has to differ in its numbers of σ, π, δ or φ electrons, or of doubly filled orbitals.", "values": [{"distance_Å": 0.45, "screening": 0.0411, "electrons": "49 σ, 64 π, 31 δ, 8 φ", "spin": 2, "S²": 2.01, "highest_filled_level_eV": -2.91, "next_configuration_eV": 0.03, "starts_tried": 20}, {"distance_Å": 0.5, "screening": 0.0321, "electrons": "51 σ, 64 π, 29 δ, 8 φ", "spin": 2, "S²": 2.0, "highest_filled_level_eV": -3.52, "spin_in_other_methods": {"Hartree–Fock": 0}, "next_configuration_eV": 0.33, "starts_tried": 20}, {"distance_Å": 0.6, "screening": 0.0194, "electrons": "51 σ, 64 π, 29 δ, 8 φ", "spin": 2, "S²": 2.01, "highest_filled_level_eV": -3.99, "spin_in_other_methods": {"LDA": 0, "ωB97M-V": 0}, "next_configuration_eV": 0.39, "starts_tried": 26}, {"distance_Å": 0.7, "screening": 0.0124, "electrons": "52 σ, 62 π, 30 δ, 8 φ", "spin": 6, "S²": 12.0, "highest_filled_level_eV": -3.64, "spin_in_other_methods": {"ωB97M-V": 4}, "next_configuration_eV": 0.08, "starts_tried": 26}, {"distance_Å": 0.8, "screening": 0.00806, "electrons": "52 σ, 62 π, 30 δ, 8 φ", "spin": 6, "S²": 12.0, "highest_filled_level_eV": -3.71, "spin_in_other_methods": {"LDA": 4, "ωB97M-V": 4}, "next_configuration_eV": 0.26, "starts_tried": 22}, {"distance_Å": 0.9, "screening": 0.0053, "electrons": "52 σ, 62 π, 30 δ, 8 φ", "spin": 6, "S²": 12.0, "highest_filled_level_eV": -4.04, "spin_in_other_methods": {"LDA": 4, "PBE0": 4, "ωB97M-V": 4}, "next_configuration_eV": 0.03, "starts_tried": 23}, {"distance_Å": 1.0, "screening": 0.0035, "electrons": "52 σ, 62 π, 30 δ, 8 φ", "spin": 4, "S²": 6.18, "highest_filled_level_eV": -4.32, "spin_in_other_methods": {"Hartree–Fock": 6}, "next_configuration_eV": 0.08, "starts_tried": 25}, {"distance_Å": 1.1, "screening": 0.00231, "electrons": "53 σ, 61 π, 30 δ, 8 φ", "spin": 4, "S²": 6.01, "highest_filled_level_eV": -4.46, "spin_in_other_methods": {"Hartree–Fock": 6}, "next_configuration_eV": 0.28, "starts_tried": 21}, {"distance_Å": 1.2, "screening": 0.0015, "electrons": "53 σ, 61 π, 30 δ, 8 φ", "spin": 4, "S²": 6.01, "highest_filled_level_eV": -4.17, "spin_in_other_methods": {"Hartree–Fock": 6}, "next_configuration_eV": 0.27, "starts_tried": 48}, {"distance_Å": 1.3, "screening": 0.000949, "electrons": "53 σ, 60 π, 31 δ, 8 φ", "spin": 2, "S²": 2.01, "highest_filled_level_eV": -3.05, "spin_in_other_methods": {"MP2": 4}, "next_configuration_eV": 0.15, "starts_tried": 42}, {"distance_Å": 1.4, "screening": 0.000572, "electrons": "53 σ, 60 π, 31 δ, 8 φ", "spin": 2, "S²": 2.01, "highest_filled_level_eV": -3.24, "next_configuration_eV": 0.26, "starts_tried": 39}, {"distance_Å": 1.5, "screening": 0.000318, "electrons": "53 σ, 60 π, 31 δ, 8 φ", "spin": 2, "S²": 2.01, "highest_filled_level_eV": -3.4, "next_configuration_eV": 0.32, "starts_tried": 40}, {"distance_Å": 1.6, "screening": 0.000149, "electrons": "53 σ, 60 π, 31 δ, 8 φ", "spin": 2, "S²": 2.01, "highest_filled_level_eV": -3.55, "next_configuration_eV": 0.33, "starts_tried": 38}, {"distance_Å": 1.8, "screening": -2.79e-05, "electrons": "53 σ, 60 π, 31 δ, 8 φ", "spin": 2, "S²": 2.02, "highest_filled_level_eV": -3.82, "spin_in_other_methods": {"Hartree–Fock": 4}, "next_configuration_eV": 0.22, "starts_tried": 42}, {"distance_Å": 2.0, "screening": -9.24e-05, "electrons": "53 σ, 61 π, 30 δ, 8 φ", "spin": 4, "S²": 6.05, "highest_filled_level_eV": -4.35, "spin_in_other_methods": {"LDA": 2, "ωB97M-V": 2, "Hartree–Fock": 8, "MP2": 2, "CCSD(T)": 2}, "next_configuration_eV": 0.3, "starts_tried": 51}]}, "convergence_with_the_basis": [{"distance_Å": 0.6, "r²SCAN_eV": {"double_zeta": 2723.0, "triple_zeta": 2694.1, "quadruple_zeta": 2687.3}, "triple_over_quadruple_in_%": 0.3}, {"distance_Å": 1.0, "r²SCAN_eV": {"double_zeta": 296.5, "triple_zeta": 291.0, "quadruple_zeta": 287.2}, "triple_over_quadruple_in_%": 1.3}, {"distance_Å": 1.4, "r²SCAN_eV": {"double_zeta": 35.29, "triple_zeta": 33.96, "quadruple_zeta": 33.41}, "triple_over_quadruple_in_%": 1.6}, {"distance_Å": 1.6, "r²SCAN_eV": {"double_zeta": 8.43, "triple_zeta": 7.756, "quadruple_zeta": 7.572}, "triple_over_quadruple_in_%": 2.4}], "against_VASP": {"about": "How close VASP's PAW files can come. These are other runs than those above: r²SCAN without spin and with Fermi smearing of 0.3 eV, for the pair and its atoms, so that both codes treat spin and occupations alike. The values are free energies. VASP had its PBE-made files, a cubic box of 11 Å and the stated cutoff. Its error is against PySCF with all electrons, and includes those of its frozen cores, its overlapping spheres, its cutoff and its box, and that of PySCF's basis. The box's reached 3.5% in tests with Cs, at 3 eV. VASP's error is given as a percentage only where the all-electron repulsion is over 3 eV. A null is a run that didn't converge or finish, as VASP's may not where its spheres overlap far.", "values": [{"distance_Å": 1.2, "all_electrons_eV": 100.2, "VASP_eV": {"Os at 400 eV": 40.18, "Os_pv at 400 eV": 124.4, "Os_sv_GW at 900 eV": 113.6}, "error_in_%": {"Os at 400 eV": -59.9, "Os_pv at 400 eV": 24.1, "Os_sv_GW at 900 eV": 13.4}}, {"distance_Å": 1.3, "all_electrons_eV": 56.86, "VASP_eV": {"Os at 400 eV": 24.29, "Os_pv at 400 eV": 74.72, "Os_sv_GW at 900 eV": 65.02}, "error_in_%": {"Os at 400 eV": -57.3, "Os_pv at 400 eV": 31.4, "Os_sv_GW at 900 eV": 14.4}}, {"distance_Å": 1.4, "all_electrons_eV": 30.18, "VASP_eV": {"Os at 400 eV": 13.9, "Os_pv at 400 eV": 42.25, "Os_sv_GW at 900 eV": 34.63}, "error_in_%": {"Os at 400 eV": -54.0, "Os_pv at 400 eV": 40.0, "Os_sv_GW at 900 eV": 14.8}}, {"distance_Å": 1.5, "all_electrons_eV": 13.88, "VASP_eV": {"Os at 400 eV": 6.117, "Os_pv at 400 eV": 21.53, "Os_sv_GW at 900 eV": 16.22}, "error_in_%": {"Os at 400 eV": -55.9, "Os_pv at 400 eV": 55.2, "Os_sv_GW at 900 eV": 16.9}}, {"distance_Å": 1.6, "all_electrons_eV": 4.039, "VASP_eV": {"Os at 400 eV": 0.462, "Os_pv at 400 eV": 8.599, "Os_sv_GW at 900 eV": 5.253}, "error_in_%": {"Os at 400 eV": -88.6, "Os_pv at 400 eV": 112.9, "Os_sv_GW at 900 eV": 30.1}}, {"distance_Å": 1.8, "all_electrons_eV": -5.011, "VASP_eV": {"Os at 400 eV": -5.722, "Os_pv at 400 eV": -3.644, "Os_sv_GW at 900 eV": -4.717}}, {"distance_Å": 2.0, "all_electrons_eV": -7.36, "VASP_eV": {"Os at 400 eV": -7.507, "Os_pv at 400 eV": -6.952, "Os_sv_GW at 900 eV": -7.296}}, {"distance_Å": 2.2, "all_electrons_eV": -7.155, "VASP_eV": {"Os at 400 eV": -7.134, "Os_pv at 400 eV": -6.995, "Os_sv_GW at 900 eV": -7.131}}, {"distance_Å": 2.4, "all_electrons_eV": -6.084, "VASP_eV": {"Os at 400 eV": -6.021, "Os_pv at 400 eV": -6.0, "Os_sv_GW at 900 eV": -6.062}}]}, "notes_on_the_results": {"doubts": ["At 1.5, 1.6, 1.8, 2 Å MP2 is over 1.5 eV and over 10% from CCSD(T), so its second order isn't enough there."]}, "run_times": ["a free atom's levels in PySCF, in r²SCAN and then Hartree–Fock, to choose its frozen core (1 atoms): 20 s on 16 vCPUs (AMD EPYC).", "all-electron runs of a free atom in PySCF: a search of its configurations in r²SCAN, and then LDA, PBE0, ωB97M-V, Hartree–Fock, MP2 and CCSD(T) (1 atoms): 340 s on 16 vCPUs (Intel Xeon).", "all-electron runs of the pair at each distance in PySCF: a search of its configurations in r²SCAN, and then LDA, PBE0, ωB97M-V, Hartree–Fock, MP2 and CCSD(T) (2 atoms): 23,625 s on 32 vCPUs (AMD EPYC).", "a search of the pair's configurations, in all-electron Hartree–Fock in PySCF (2 atoms): 9,885 s on 32 vCPUs (AMD EPYC).", "all-electron runs of a free atom in PySCF, from each high-spin filling of its s and d orbitals: r²SCAN, LDA, PBE0, ωB97M-V, Hartree–Fock, MP2 and CCSD(T) (1 atoms): 631 s on 16 vCPUs (AMD EPYC).", "all-electron r²SCAN single points without spin in PySCF, of the pair and its atoms (2 atoms): 822 s on 16 vCPUs (Intel Xeon)."]}